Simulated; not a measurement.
{"formula": "La2MgSnO6", "space_group": "R-3", "property": "elastic stiffness", "method": {"name": "r²SCAN, from the stresses under small strains with the atoms relaxed, at 0 K", "program": "dft", "known_error": "In our tests of r²SCAN on semiconductors and insulators without moments, the bulk modulus was typically 6% from the measured one (167 crystals), and the shear modulus 4%, mostly too high (57)."}, "notes": ["The values leave out spin–orbit coupling.", "The remaining notes are on the crystal's structure and ground state.", "The gap in r²SCAN is typically 20 to 30% too narrow, by our tests."], "caution": "Some of these results are doubtful; see the notes after them.", "values": {"bulk_modulus_GPa": null, "shear_modulus_GPa": null, "young_modulus_GPa": null, "poisson_ratio": null, "elastically_stable": null, "elastic_constants_GPa": null, "density_g_per_cm3": 6.66}, "structure": {"cell": {"a": 5.707, "c": 13.712}, "sites": [["La", "6c", 0, 0, 0.2501], ["Mg", "3a", 0, 0, 0], ["Sn", "3b", 0, 0, 0.5], ["O", "18f", 0.0026, 0.419, 0.2504]], "relaxed_in": "r²SCAN", "starting_structure": "a calculated one from the Alexandria database"}, "ground_state": {"method": "r²SCAN", "program": "dft", "energy_above_hull_meV_per_atom": 15, "magnetic_order": "none"}, "notes_on_the_results": {"notes": ["A strain of about 1% moves atoms by up to 0.32 Å, too far for the stresses to be taken as linear in it, so there are no reliable elastic constants. The crystal is very soft along that motion, or unstable. Atoms of the site O move furthest, one of them roughly along [011], under the strain ε₃ = +1%, ε₄ = +1.5% (x along a and y in the plane of a and b).", "A linear fit to the stresses all the same gives, in GPa, C₁₁ = 261, C₁₂ = 122, C₁₃ = 97.0, C₃₃ = 210, C₄₄ = 83.5, C₁₄ = −0.4, C₁₅ = 6.8 (atoms relaxed under strains of about 1%, x along a and y in the plane of a and b). Hill's mean of those gives a bulk modulus of 150 GPa and a shear modulus of 74.4 GPa. These numbers may be far off, and don't count as results.", "The remaining notes are on the crystal's structure and ground state.", "The crystal lies 15 meV per atom above another structure of this formula, one from the Materials Project in space group P2_1/c."]}, "run_times": {"this_property": ["r²SCAN relaxation in a fixed cell for the elastic constants, 4 runs (10 atoms, 5×5×5 k-mesh): from 15 s (8 steps) to 20 s (10 steps) on 16 vCPUs (AMD EPYC), summing to 71 s."]}}